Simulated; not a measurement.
{"formula": "FrCOF3", "space_group": "P2_1/c", "property": "relaxed structure and formation energy", "method": {"name": "r²SCAN", "program": "dft", "known_error": "On oxides and halides in our tests, it missed measured formation enthalpies by 0.07 eV per atom and volumes by 1% on average."}, "notes": ["The values with spin–orbit coupling rest on a further run, with no atom moved. All the others leave it out.", "The hull is built from a list of measured and predicted phases of these elements, in the same method. Most of those were relaxed by a learned potential and then loosely by DFT, which in a few left the potential's cell as it was.", "A label such as F1 counts that element's sites, in the structure's order.", "Our list of phases has no other structure of this formula, so none was compared.", "Nearly all the compounds of Fr from which the hull is built are copies of like elements' compounds, so a missing competing phase is likelier than usual.", "Francium has no stable isotope, so this crystal is radioactive.", "The gap of a halide in r²SCAN is typically 25 to 35% too narrow, by our tests."], "structure": {"cell": {"a": 6.024, "b": 7.942, "c": 9.726, "beta": 90.62}, "sites": [["Fr", "4e", 0.2279, 0.1556, 0.1849], ["C", "4e", 0.2405, 0.7095, 0.0578], ["O", "4e", 0.0727, 0.7078, 0.5785], ["F", "4e", 0.2663, 0.6427, 0.9248], ["F", "4e", 0.2749, 0.567, 0.1424], ["F", "4e", 0.4468, 0.7026, 0.5765]], "relaxed_in": "r²SCAN", "before_relaxation": {"source": "a guess, made by putting other elements into another crystal's structure, with its cell estimated from like compounds, by learned potentials and a fit to DFT's volumes", "space_group": "P2_1/c", "cell": {"a": 6.02, "b": 7.831, "c": 9.6, "beta": 90.59}, "sites": [["Fr", "4e", 0.2282, 0.1547, 0.1796], ["C", "4e", 0.2406, 0.6987, 0.0664], ["O", "4e", 0.0753, 0.7098, 0.581], ["F", "4e", 0.2623, 0.6117, 0.9374], ["F", "4e", 0.2698, 0.5628, 0.1657], ["F", "4e", 0.4532, 0.7139, 0.5787]]}}, "values": {"formation_energy_eV_per_atom": -2.121, "energy_above_hull_meV_per_atom": 0, "band_gap_eV": 6.41, "gap_is_direct": false, "least_direct_gap_eV": 6.47, "density_g_per_cm3": 4.4, "volume_Å3_per_atom": 19.39, "magnetic_order": "none", "formation_energy_with_spin_orbit_eV_per_atom": -2.12, "band_gap_with_spin_orbit_eV": 6.35, "least_direct_gap_with_spin_orbit_eV": 6.4, "dimensions_of_bonding": 3, "is_polar": false, "nearest_neighbours_Å": {"C–O": 1.22, "C–F": 1.41, "Fr–O": 3.14}, "neighbours": {"Fr": "3 O (1 at 3.14, 1 at 3.15 and 1 at 3.20 Å) and 9 F at 3.22 to 3.61 Å", "C": "1 O at 1.22 Å and 3 F (2 at 1.41 and 1 at 1.44 Å)", "O": "1 C at 1.22 Å and 3 Fr (1 at 3.14, 1 at 3.15 and 1 at 3.20 Å)", "F1": "1 C at 1.41 Å and 3 Fr (1 at 3.33, 1 at 3.54 and 1 at 3.61 Å)", "F2": "1 C at 1.41 Å and 3 Fr (1 at 3.31, 1 at 3.49 and 1 at 3.55 Å)", "F3": "1 C at 1.44 Å and 3 Fr (1 at 3.22, 1 at 3.25 and 1 at 3.31 Å)"}, "shortest_distances_of_other_pairs_Å": {"Fr–C": 3.75}, "lowest_mixture_of_other_formulas": [{"formula": "CF4", "space_group": "C2/c", "share_of_atoms": 0.417, "formation_energy_eV_per_atom": -2.006, "structure_is_from": "the Materials Project"}, {"formula": "FrF", "space_group": "Fm-3m", "share_of_atoms": 0.333, "formation_energy_eV_per_atom": -2.761, "structure_is_by_analogy": true}, {"formula": "CO2", "space_group": "Pa-3", "share_of_atoms": 0.25, "formation_energy_eV_per_atom": -1.365, "structure_is_from": "the Materials Project"}], "energy_above_that_mixture_meV_per_atom": -24}, "notes_on_the_results": {"notes": ["DFT reaches this structure both by itself and after a learned potential has taken the relaxation's first steps. No distortion of lower symmetry was looked for, except any that an order of spins or orbitals brings, so the crystal may be unstable against one.", "The formation energy is relative to bcc Fr (a calculated form, as the solid has never been made), graphite, O₂ molecules and F₂ molecules.", "No moments survive from a start with parallel spins.", "The band gap is indirect, from a point near k = (0.42, 0, −0.29) to Γ. The least direct gap lies at Γ. Here k is in the reciprocal axes of the conventional cell."]}, "run_times": {"relaxation_and_ground_state": ["The learned potential PET-MAD, first guess at the structure, which DFT may not use (24 atoms): 14 s on 4 vCPUs (Intel Xeon).", "r²SCAN single point, 3 runs (24 atoms): from 32 s to 41 s (both of those: 24 k-points, spin-polarised) on 16 vCPUs (Intel Xeon), summing to 1.8 min.", "r²SCAN single point (24 atoms, 18 k-points): 33 s on 4 vCPUs (Intel Xeon).", "r²SCAN relaxation, 4 runs (24 atoms): from 18 s (24 k-points, 2 steps) to 1.7 min (24 k-points, 10 steps) on 16 vCPUs, summing to 3.9 min.", "r²SCAN single point with band energies, 2 runs (24 atoms, 24 k-points): 16 s (bands at 15 k-points) and 34 s (bands at 74 k-points) on 16 vCPUs (Intel Xeon).", "r²SCAN+SOC single point with band energies (24 atoms, 18 k-points, bands at 14 k-points): 2.7 min on 16 vCPUs (Intel Xeon).", "Together these used 2.5 vCPU-hours."]}}